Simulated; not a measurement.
{"conductor": "PtAl (B20)", "space_group": "P2_13 (198)", "shape": "a free-standing wire along [110]", "atoms_in_the_bare_cut's_repeat": "Al27Pt27", "nominal_diameter_nm_at_r²SCAN's_lattice": 1.2, "series": ["The wires of PtAl (B20) along [110]", "Conductors' bare wires of about 1.25 nm in diameter"], "about": "The ballistic conductance counts the channels that are open along the current, with the atoms at rest. It's the most that this perfect periodic structure could pass, with ideal contacts, and isn't a resistivity: a real line conducts far less once it's longer than a mean free path, and roughness can scatter its surface's states most.", "method": "Plane-wave PAW DFT in VASP, in r²SCAN, PBEsol, RPBE and PBEsol+SOC, at 450 eV, with the datasets Al and Pt, about 11 Å of vacuum and no dipole correction. The structure is r²SCAN's, and in PBEsol and RPBE it's scaled evenly to that method's own bulk volume, without being relaxed again. PBEsol+SOC adds spin–orbit coupling to PBEsol's converged potential, without further self-consistency. The self-consistent run, which gives the work function, has a Gaussian smearing of 0.06 eV, and k-points that span 60 Å or more. In its fixed potential we took the bands and their slopes at 36 k-points in r²SCAN, on a mesh that is 3 times as fine near the Fermi level. Our own script then continued each level linearly across its cell of that mesh, found the chemical potential at 300 K, and averaged the number of open channels over the electrons' energies. The bulk's values are calculated likewise, along the same direction. The nominal diameter and cross-section are those of a cylinder that holds the conductor's atoms at the bulk's mean volume for an atom. The excess energy is at 0 K, over as much of the bulk crystal as its atoms make. 1 fΩ m² is 10⁻¹⁵ Ω m², and one quantum is 77.5 µS.", "structure_found_by": "Of the round cuts of about this diameter through the crystal, we took the one that breaks the fewest bonds for its girth and keeps near the formula, by a count of bonds and not by DFT. It keeps r²SCAN's bulk lattice along its axis, in the shortest repeat. PBEsol relaxed all its atoms, both as cut and from a shaken start with no symmetry. The shaken one ended no lower, to within 14 meV, so r²SCAN then relaxed the other. Longer repeats and other packings weren't searched, so it needn't be the lowest form, and a real wire might reconstruct or break up. r²SCAN's relaxation has 0.1 eV of smearing, and k-points that span 40 Å or more. With those it also tried a start with parallel moments and one with mixed signs. No moment of 0.1 μB stayed that lowers the cell by 3 meV, so the final runs start with no spin.", "tests": "Our sums gave free electrons' exact conductance within 1% in one, two and three dimensions, but they can miscount at a node or a small gap, usually upwards, unless the mesh there is very fine. Several metals' bulk conductances are within about 1% of those that a second code, our DFT code, gave by another method, and CoSi's and CuAl2's within 3%. A finer mesh moved most tested bulks' by at most about 1%. In six wires, of Cu, Ru, Mo, NiAl, CoSi and NbAs, a cutoff of 600 eV, 5 Å more vacuum or denser k-points in the self-consistent run moved r²SCAN's conductance by at most 1.3%, its excess energy by 0.2% and its work function by 0.09 eV (2%). Two other settings matter more. ", "lab_check": "The conductance hasn't been checked against measurements. The work functions missed our check, on 24 clean faces of ten elements, in films of 1.5 nm or more, against Derry, Kern and Worth's recommended values (as arXiv:1902.07811 quotes them). On average r²SCAN's were 0.28 eV (5.9%) off, PBEsol's 0.20 eV (4.2%) and RPBE's 0.41 eV (8.7%), mostly too low, where our mark was 5%. Their changes between faces were 38 to 43% off, against a mark of 35%, though about 89% had the right sign.", "results": {"r²SCAN": {"ballistic_conductance_along": {"[110]": {"in_quanta_of_2e2_over_h": 3.32, "per_area_of_the_cross_section_per_fOhm_m2": 0.227, "the_bulk's_per_fOhm_m2": 0.196, "over_the_bulk's": 1.16, "quanta_with_the_chemical_potential_shifted_by_eV": {"-0.2": 2.53, "-0.1": 3.24, "+0.1": 3.24, "+0.2": 3.44}, "conductivity_over_the_bulk's_if_all_states_had_one_lifetime": 0.432}}, "density_of_states_at_the_chemical_potential_per_eV_and_atom_of_the_conductor": 0.366, "the_bulk's_density_of_states": 0.136, "work_function_eV": 4.66, "excess_energy_eV_per_atom": 0.616, "excess_energy_per_nominal_surface_J_m2": 2.05}, "PBEsol": {"lengths_scaled_by": 0.9981, "ballistic_conductance_along": {"[110]": {"in_quanta_of_2e2_over_h": 3.15, "per_area_of_the_cross_section_per_fOhm_m2": 0.216, "the_bulk's_per_fOhm_m2": 0.203, "over_the_bulk's": 1.06, "quanta_with_the_chemical_potential_shifted_by_eV": {"-0.2": 2.67, "-0.1": 3.0, "+0.1": 3.28, "+0.2": 3.36}, "conductivity_over_the_bulk's_if_all_states_had_one_lifetime": 0.392}}, "density_of_states_at_the_chemical_potential_per_eV_and_atom_of_the_conductor": 0.388, "the_bulk's_density_of_states": 0.149, "work_function_eV": 4.67, "excess_energy_eV_per_atom": 0.641, "excess_energy_per_nominal_surface_J_m2": 2.14}, "RPBE": {"lengths_scaled_by": 1.0133, "ballistic_conductance_along": {"[110]": {"in_quanta_of_2e2_over_h": 3.34, "per_area_of_the_cross_section_per_fOhm_m2": 0.222, "the_bulk's_per_fOhm_m2": 0.226, "over_the_bulk's": 0.981, "quanta_with_the_chemical_potential_shifted_by_eV": {"-0.2": 2.96, "-0.1": 3.08, "+0.1": 3.44, "+0.2": 3.32}, "conductivity_over_the_bulk's_if_all_states_had_one_lifetime": 0.37}}, "density_of_states_at_the_chemical_potential_per_eV_and_atom_of_the_conductor": 0.396, "the_bulk's_density_of_states": 0.185, "work_function_eV": 4.51, "excess_energy_eV_per_atom": 0.51, "excess_energy_per_nominal_surface_J_m2": 1.65}, "PBEsol+SOC": {"lengths_scaled_by": 0.9981, "ballistic_conductance_along": {"[110]": {"in_quanta_of_2e2_over_h": 3.24, "per_area_of_the_cross_section_per_fOhm_m2": 0.222, "the_bulk's_per_fOhm_m2": 0.199, "over_the_bulk's": 1.11, "quanta_with_the_chemical_potential_shifted_by_eV": {"-0.2": 2.56, "-0.1": 2.83, "+0.1": 3.12, "+0.2": 2.83}, "conductivity_over_the_bulk's_if_all_states_had_one_lifetime": 0.453}}, "density_of_states_at_the_chemical_potential_per_eV_and_atom_of_the_conductor": 0.385, "the_bulk's_density_of_states": 0.167}}, "agreement_on_the_conductance_per_area": {"[110]": {"range_across_methods_as_percent_of_their_mean": 5, "it_is": "within 3% of the bulk's in at least one method"}}, "inside_the_wire": {"about": "In r²SCAN. The shares of the conductance along [110] weigh each state by its projections on the atoms' spheres, which favour d orbitals.", "a_bond_joins_atoms_of_the_ideal_cut_within_A": 3.12, "percent_of_the_bulk's_bonds_lost": 22, "mean_change_in_a_bond's_length_percent": -1.2, "widest_distance_across_between_nuclei_A": 11.1, "percent_of_atoms_that_lost_a_bond": 67, "percent_of_the_conductance_on_those": 74}, "structure_in_r²SCAN": {"repeat_A": [[6.8977, 0.0, 0.0]], "currents'_directions": {"[110]": [1.0, 0.0, 0.0]}, "atoms_A": [["Al", 5.824, 5.511, 9.139], ["Al", 1.768, 4.921, 9.938], ["Pt", 3.42, 6.655, 9.011], ["Pt", 0.667, 7.239, 9.89], ["Pt", 5.199, 6.188, 11.505], ["Pt", 4.104, 3.761, 9.989], ["Al", 2.826, 7.297, 11.472], ["Pt", 1.085, 5.521, 7.567], ["Al", 5.169, 8.26, 9.884], ["Pt", 1.13, 5.557, 12.313], ["Al", 6.211, 3.816, 11.548], ["Al", 3.429, 4.438, 7.609], ["Pt", -0.021, 3.232, 9.145], ["Al", 3.467, 4.507, 12.36], ["Al", 0.035, 7.904, 7.485], ["Al", 0.052, 7.844, 12.299], ["Al", 2.383, 9.147, 8.991], ["Pt", 5.215, 6.124, 6.838], ["Pt", 1.745, 2.869, 11.403], ["Al", 2.77, 7.291, 6.543], ["Al", 2.413, 1.944, 8.981], ["Al", 6.251, 3.703, 6.572], ["Pt", 4.527, 9.02, 7.433], ["Al", 5.824, 5.473, 14.059], ["Pt", 4.442, 8.999, 12.507], ["Pt", 3.472, 6.642, 13.957], ["Pt", 1.794, 9.642, 11.415], ["Pt", -0.04, 9.965, 9.154], ["Al", 5.202, 1.313, 9.971], ["Pt", 4.546, 2.079, 7.638], ["Pt", 4.492, 1.889, 12.332], ["Pt", 1.683, 2.786, 6.684], ["Pt", -0.039, 3.135, 13.828], ["Pt", 4.183, 10.418, 10.151], ["Al", 1.725, 4.786, 5.058], ["Al", 1.768, 4.78, 14.692], ["Pt", 0.554, 7.041, 5.105], ["Pt", 1.7, 9.523, 6.674], ["Al", 2.341, 8.938, 13.878], ["Al", 6.296, 10.588, 11.516], ["Pt", 0.702, 7.099, 14.708], ["Pt", 4.06, 3.758, 5.359], ["Pt", 4.061, 3.741, 14.55], ["Al", 0.0, 1.141, 7.67], ["Al", -0.07, 1.071, 12.324], ["Al", 5.115, 8.147, 5.14], ["Pt", 0.701, 0.462, 10.001], ["Al", 2.297, 2.183, 13.817], ["Al", 5.329, 8.124, 14.717], ["Al", 2.719, 0.446, 11.424], ["Al", 5.668, 5.462, 4.368], ["Pt", 3.401, 6.515, 4.334], ["Pt", 0.037, 9.742, 13.74], ["Al", 6.327, 10.511, 6.776]]}, "run_times": ["r²SCAN relaxation of a bulk crystal, in VASP, 2 runs (8 atoms): 48 to 188 s each on 16 vCPUs (AMD EPYC).", "r²SCAN bands of a bulk crystal, in VASP (8 atoms): 1,477 s on 32 vCPUs (AMD EPYC).", "PBEsol relaxation of a bulk crystal, in VASP, 2 runs (8 atoms): 23 to 57 s each on 16 vCPUs (AMD EPYC, Intel Xeon).", "PBEsol bands of a bulk crystal, in VASP (8 atoms): 867 s on 32 vCPUs (Intel Xeon).", "RPBE relaxation of a bulk crystal, in VASP, 2 runs (8 atoms): 16 to 48 s each on 16 vCPUs (Intel Xeon).", "RPBE bands of a bulk crystal, in VASP (8 atoms): 452 s on 32 vCPUs (AMD EPYC).", "PBEsol bands with spin–orbit coupling of a bulk crystal, in VASP (8 atoms): 1,218 s on 32 vCPUs (Intel Xeon).", "PBEsol relaxation of a wire, in VASP, 2 runs (54 atoms): 2,953 to 4,114 s each on 32 vCPUs (AMD EPYC, Intel Xeon).", "r²SCAN relaxation of a wire, in VASP (54 atoms): 2,788 s on 32 vCPUs (Intel Xeon).", "r²SCAN single point of a wire, in VASP, 2 runs (54 atoms): 1,502 to 2,522 s each on 32 vCPUs (AMD EPYC, Intel Xeon).", "r²SCAN bands of a wire, in VASP (54 atoms): 5,944 s on 32 vCPUs (Intel Xeon).", "r²SCAN single point of a bulk crystal, in VASP (8 atoms): 697 s on 16 vCPUs (AMD EPYC).", "PBEsol bands of a wire, in VASP (54 atoms): 2,987 s on 32 vCPUs (AMD EPYC).", "PBEsol single point of a bulk crystal, in VASP (8 atoms): 498 s on 16 vCPUs (Intel Xeon).", "RPBE bands of a wire, in VASP (54 atoms): 4,456 s on 32 vCPUs (Intel Xeon).", "RPBE single point of a bulk crystal, in VASP (8 atoms): 300 s on 16 vCPUs (AMD EPYC).", "PBEsol bands with spin–orbit coupling of a wire, in VASP (54 atoms): 11,725 s on 32 vCPUs (AMD EPYC)."]}